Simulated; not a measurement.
{"formula": "PbZrO3", "space_group": "Pnma", "property": "Bader charges", "method": {"name": "r²SCAN, with Bader's analysis of the density", "program": "our DFT code", "known_error": "In our tests on over 100 crystals, our DFT code's and VASP's mean charges of an element differed by 0.01 e in the median, and by about 0.3 e at most, in perchlorates, where our DFT code's match a calculation with all the electrons."}, "notes": ["A Bader charge is not an oxidation state: in a salt it's usually smaller, and in an alloy it also counts how the atoms share the space.", "Our own script averages the atoms' charges, and gives any maximum of the density on a bond between two like atoms of a non-metal or metalloid to those atoms.", "The values leave out spin–orbit coupling.", "The remaining notes are on the crystal's structure and ground state.", "The gap in r²SCAN is typically 20 to 30% too narrow, by our tests.", "With spin–orbit coupling a gap in r²SCAN is usually too narrow, so it needn't be nearer the real one than the gap without."], "caution": "The crystal's structure or ground state is in some doubt; see the notes after the results.", "values": {"mean_charges_e": {"Pb": 1.39, "Zr": 2.67, "O": -1.35}, "mean_basin_volumes_Å3": {"Pb": 20.2, "Zr": 9.9, "O": 13.5}}, "structure": {"cell": {"a": 5.853, "b": 8.255, "c": 5.847}, "sites": [["Pb", "4c", 0.0132, 0.25, 0.4924], ["Zr", "4a", 0, 0, 0], ["O", "4c", 0.4916, 0.25, 0.5703], ["O", "8d", 0.2177, 0.5379, 0.7173]], "relaxed_in": "r²SCAN", "starting_structure": "a calculated one from the Materials Project"}, "ground_state": {"method": "r²SCAN", "program": "our DFT code", "energy_above_hull_meV_per_atom": 46, "magnetic_order": "none"}, "notes_on_the_results": {"notes": ["The remaining notes are on the crystal's structure and ground state.", "Another structure of this formula, a measured one (COD 2003071) in space group Pbam, lies 12 meV per atom below the crystal."]}, "run_times": {"this_property": ["Our DFT code, r²SCAN single point with Bader charges (20 atoms, 150 k-points): 25 s on 4 vCPUs (AMD EPYC)."]}}